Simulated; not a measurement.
{"formula": "BaCo2Ge2", "space_group": "I4/mmm", "property": "altermagnetism and spin splitting", "method": {"name": "r²SCAN", "program": "dft", "known_error": "Its classing of a given order agreed with a second analysis for all 137 antiferromagnets in our tests, so it is as sure as the calculated order and structure."}, "notes": ["In the calculated order, spins are opposed in half of the Co–Co pairs at 2.90 Å and in all at 4.11 Å. The real crystal's pattern can be another.", "The remaining notes are on the crystal's structure and ground state.", "r²SCAN puts the magnetic metals Cr, Fe and Co too low in energy beside many of their compounds, so one that has been made can seem unstable, most of all where that element is among its competing phases.", "r²SCAN can give a metal moments that are too large, or that the real one lacks, and can choose the wrong order."], "caution": "The crystal's structure or ground state is in some doubt; see the notes after the results.", "structure": {"cell": {"a": 4.106, "c": 11.968}, "sites": [["Ba", "2a", 0, 0, 0], ["Co", "4d", 0, 0.5, 0.25], ["Ge", "4e", 0, 0, 0.3439]], "relaxed_in": "r²SCAN", "starting_structure": "a calculated one from the Materials Project"}, "values": {"is_altermagnet": false, "largest_spin_moment_within_a_sphere_μB": 1.3}, "ground_state": {"method": "r²SCAN", "program": "dft", "energy_above_hull_meV_per_atom": 53, "magnetic_order": "antiferromagnetic"}, "notes_on_the_results": {"notes": ["It isn't an altermagnet, since a translation takes one spin's atoms to the other's, which makes the two spins' bands the same at every k-point. None of the orders that were searched is one.", "The remaining notes are on the crystal's structure and ground state.", "In its magnetic order, a distortion strains the crystal by up to 0.6%, which is averaged out in the structure that is given."]}}